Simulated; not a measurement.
{"formula": "Ni2ScSbO6", "space_group": "R3", "property": "Mössbauer parameters", "of": {"nucleus": "121Sb"}, "method": {"name": "r²SCAN", "program": "dft", "known_error": "In our tests its isomer shifts missed 16 measured ones by 0.5 mm/s on average, and its quadrupole couplings missed 83 measured ones of various elements, three of them Sb's, by 10% in the median."}, "notes": ["The hyperfine field rests on the calculated magnetic order, leaves out its orbital and dipolar parts, and isn't given as a value. At Sb in Pd₂MnSb it was 15% too large (Phys. Rev. C 13, OSTI 7362589).", "The isomer shift is against InSb, from the density at the nucleus by a straight line that is fitted to measured shifts. In our tests that line put InSb itself at +0.47 mm/s, and not at zero. How well it ranks similar crystals hasn't been tested.", "Spin–orbit coupling is left out, which can move the gradients at and beside Sb. In our tests it moved some heavy elements' by next to nothing, and Bi's in Bi₂Se₃ by over half.", "The gradients are those of the magnetic state, whose order, uneven filling of the orbitals or slight distortion can give a site a gradient or an asymmetry that the structure's symmetry forbids.", "The remaining notes are on the crystal's structure and ground state.", "In our tests on oxides of divalent Mn or Ni, the gap in r²SCAN with a U was mostly too narrow, by up to 1.8 eV.", "r²SCAN+U can choose the wrong magnetic order, or give one to a crystal that really has none."], "values": {"sites": {"Sb": {"isomer_shift_mm_per_s": 7.52, "quadrupole_coupling_mm_per_s": -0.59, "Vzz_1e21_V_per_m2": 1.34, "asymmetry": 0, "Vzz_axis": "along c", "contact_hyperfine_field_T": null}}}, "structure": {"cell": {"a": 5.174, "c": 14.067}, "sites": [["Ni", "3a", 0, 0, 0], ["Ni", "3a", 0, 0, 0.4951], ["Sc", "3a", 0, 0, 0.2033], ["Sb", "3a", 0, 0, 0.6967], ["O", "9b", 0.0298, 0.3472, 0.7642], ["O", "9b", 0.0375, 0.6667, 0.269]], "relaxed_in": "r²SCAN+U (U = 2.4 eV on Ni)", "starting_structure": "a calculated one from the Materials Project"}, "ground_state": {"method": "r²SCAN+U", "program": "dft", "energy_above_hull_meV_per_atom": 0, "magnetic_order": "ferrimagnetic"}, "notes_on_the_results": {"notes": ["The parameters are for atoms at rest. They are calculated without the U, on the structure and in the magnetic order that r²SCAN+U gave. The coupling is eQVzz, for a tabulated quadrupole moment Q of −543 mb (Stone, IAEA, INDC(NDS)-0833, 2021).", "At Sb the calculation gives a contact hyperfine field of size 5.3 T.", "By Löwdin's projections, Sb's valence shell holds 1.02 s and 1.79 p electrons, of which the p orbital along the axis of Vzz holds 0.60 electrons, and the two across it 0.60 each on average. These counts move charge from anions to cations, so they compare only between sites with like neighbours, and to about 0.03 electron. So small an imbalance says little about the gradient. In a few test crystals an s electron was worth about −19 mm/s of shift, and a p electron +1.", "The remaining notes are on the crystal's structure and ground state.", "Its opposed Ni moments are equal, as in an antiferromagnet, and it counts as ferrimagnetic only because no symmetry relates their sites."]}, "run_times": {"this_property": ["r²SCAN single point, 3 runs (10 atoms, spin-polarised): from 32 s (98 k-points) to 66 s (7×7×7 k-mesh) on 4 vCPUs, summing to 2.6 min.", "r²SCAN single point with electric field gradients (10 atoms, 7×7×7 k-mesh, spin-polarised): 64 s on 4 vCPUs (AMD EPYC).", "Together these used 15 vCPU-minutes."]}}